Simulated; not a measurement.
{"formula": "Cs2V4O9", "space_group": "P4_2/m", "property": "magnetic ground state among collinear orders", "method": {"name": "r²SCAN+U (U = 1 eV on V)", "program": "dft", "known_error": "On oxides and halides with a U in our tests, it told rightly whether a magnet has a net moment or is an antiferromagnet in 158 of 184, missed measured ordered moments by 0.3 μB on average, and gave an order to 10 of 11 that really have none. Its competing phases and elements may have used one too. Put on one zero, their energies agreed within 0.13 meV per atom in nine of ten, but about one magnetic run in fifty ended in another state."}, "notes": ["The moments are spins alone, and a site's is that within a sphere whose radius is about 0.4 of its atom's shortest bond.", "A label such as O3 counts that element's sites, in the structure's order.", "A U can give moments to a compound with one d electron that really has none, as it does the metal SrVO₃, and VO₂, whose ions really pair."], "caution": "Some of these results are doubtful; see the notes after them.", "structure": {"cell": {"a": 5.731, "c": 15.281}, "sites": [["Cs", "4j", 0.2516, 0.2707, 0], ["V", "8k", 0.1426, 0.2897, 0.2983], ["O", "2e", 0, 0, 0.25], ["O", "8k", 0.1849, 0.621, 0.2828], ["O", "8k", 0.2149, 0.2362, 0.3994]], "relaxed_in": "r²SCAN+U (U = 1 eV on V)", "starting_structure": "a calculated one from the Materials Project"}, "values": {"magnetic_order": "antiferromagnetic", "kind_of_order_is_decided_in_this_method": false, "net_moment_μB_per_formula_unit": 0.0, "site_moments_μB": {"V": [0.68, -0.68], "O3": [0.09, -0.09]}, "list_of_orders": [{"order": "spins opposed in none of the V–V pairs at 2.96 Å, none at 3.00 Å, none at 3.65 Å, none at 3.70 Å and all at 6.16 Å", "energy_meV_per_magnetic_atom": 0.0}, {"order": "parallel spins", "energy_meV_per_magnetic_atom": 0}, {"order": "the ground state's order (spins opposed in all of the V–V pairs at 2.96 Å, none at 3.00 Å, all at 3.65 Å, none at 3.70 Å and all at 6.16 Å)", "energy_meV_per_magnetic_atom": 0.3}, {"order": "spins opposed in half of the V–V pairs at 2.96 Å, none at 3.00 Å, half at 3.65 Å, none at 3.70 Å and half at 6.16 Å", "energy_meV_per_magnetic_atom": 0.3}]}, "ground_state": {"method": "r²SCAN+U", "program": "dft", "energy_above_hull_meV_per_atom": 0}, "notes_on_the_results": {"notes": ["By their coarse meshes of k-points, the list's energies can be several meV off.", "The magnetic order is undecided, since the lowest states are too close to rank with confidence. One of them has a net moment of 2.0 μB per formula unit, and the values are for another. Spins are opposed in all of the V–V pairs at 2.91 Å and in none at 3.00 Å. The pairs that O bridges at over 140° are V–O–V at 3.67 Å (144°), all opposed.", "This is the lowest state found from 30 collinear starts. The list's distances and energies, per V, are from rougher runs with fewer k-points, on the structure relaxed from parallel spins. With the two compared states relaxed and with the full k-points, this state lies 4.8 meV per V below parallel spins. The order that is lowest in the list has no final run to set against this one, so the pattern of the opposed spins is in doubt. In the rougher runs, an opposed order at +2.3 meV per V has a gap in r²SCAN+U that is 0.37 eV wider than parallel spins'. The list leaves out further states, from +0.4 up.", "The electrons with a U may settle in several states, and this is the lowest that a search found in this cell."]}}